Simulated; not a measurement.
{"film": "amorphous In–Ga–Zn oxide (In:Ga:Zn = 2:1:2)", "defect": "an oxygen vacancy", "method": "Plane-wave PAW DFT in VASP 6.6.1, with the potentials In_d, Ga_d_GW, Zn, O and H, at 450 eV, in a periodic amorphous cell of about 72 metal atoms, made self-consistent at the one k-point (¼, ¼, ¼). Each run begins with a rough one in PBEsol, which in a charged cell gives a BRMIX warning, as it starts from neutral atoms. Every run is a single point at a structure that r²SCAN relaxed in our DFT code, in a cell that a learned potential had quenched. A defect's structure is a minimum from a search about one site. It needn't be the lowest there, nor its charge the stable one. The cell has one defect for about 100 O, and a uniform background cancels any charge. Its O are matched to the perfect film's by the least movement, which also names any vacant site, and a distance from the defect is from the nearest of that site and its H. r²SCAN and LAK are meta-GGAs, and HSE06 is a screened hybrid. A shift is a core electron's binding energy, as XPS sees it, less its element's mean in the perfect cell. An initial-state shift has no hole, and is that of the depth of r²SCAN's 1s level, for the metals too. A shift with the hole comes from the cost in total energy of taking an electron from one atom's O 1s, In 3d, Ga 2p or Zn 2p shell and out of the cell, while the valence electrons relax, without spin, and the atoms and the other core electrons are held. That cost less the 1s level's depth is set against its mean over eight O, or two atoms of that metal, drawn at random from the perfect cell, and the difference is added to the initial-state shift. A defect's cell is aligned with the perfect one on the levels of the half of the atoms that lie furthest from the defect. The atoms described are any hydroxyl's O, the nearest metal to any H on metal and, where electrons are trapped, the nearby metal or pair of metals whose spheres gain most s electrons in r²SCAN. Beside an H, those must also match the metals that hold the electrons in our DFT code. If that leaves no O or no metal, the most changed one is added, which is that within 4 Å whose 1s level the defect moves most, up or down. In, Ga and Zn count as bonded to O within 2.65, 2.35 and 2.5 Å, and to H within 2.45, 2.2 and 2.25, and H to O within 1.3. Sites with no such form, which can be most of them, give no value. Two sites that lead to one form count once, and a quantity is over those that have it in all its methods.", "film's_making": "The film is modelled by 7 cubic, periodic and stoichiometric cells of 161 atoms, with no surface and no hydrogen of their own. A learned potential cooled each from a melt, at 10 K/ps from 1,900 to 700 K, at no pressure. 1 more of this film's cells was dropped for beginning to crystallise. r²SCAN relaxed the cells to zero pressure, though a cube keeps a shear stress of about 1 GPa, and aged them: it put a vacancy (neutral, and +2) or a proton at each O, or a hydride beside each metal atom, relaxed, undid that and relaxed again, and kept any form that was over 0.04 eV lower with no O–O or metal–metal bond. A wider search can still find lower ones. A sputtered or ALD film isn't made so, and its structure may differ.", "known_errors": "An initial-state shift can have the wrong sign beside a defect: in our first 450 or so defects, r²SCAN's hole added 0.4 to 1.0 eV at a hydroxyl, and took 0.3 to 1.0 eV from a metal with trapped electrons, 0.2 ± 0.1 from a hydride's metal and 0.1 ± 0.2 from an O beside a vacancy. Beside a charged defect that was alone, with no free carriers, the shifts would be roughly 0.2 eV higher for each positive charge and lower for each negative one, which can be 100% of them, and that isn't added. The few drawn atoms leave the zero of the shifts with a hole unsure by about 0.04 eV, or 8% of a shift of 0.5 eV. In five defects' cells, a cutoff of 600 eV or four k-points moved r²SCAN's shifts by at most 0.01 eV, or 2% of their mean size. Between gases, such shifts were within about 5% of those of PySCF with all electrons, though each metal had only two or three gases. No larger cell was tried, and no second code has repeated a film.", "lab_check": "Against hydroxyls' measured O 1s shifts in eight crystalline hydroxides and oxyhydroxides, r²SCAN's were 14% (0.16 eV) off on average, mostly too small, which passes our bar of 25%. LAK's and HSE06's were 12% off. In amorphous InGaZnO₄, ZnGa₂O₄ and ZnAl₂O₄, seven separations of O 1s from a metal's line, less the same in that metal's own oxide, were 92% (0.23 eV) off in r²SCAN, which misses that bar, though the sources themselves scatter by 0.1 to 0.3 eV. The shifts of metal–metal bonds in GaSe and InSe had the right sign and were 33% too small, but are too few for a test. No shift at a vacancy or a hydride was checked.", "summary_of": "XPS shifts", "density_g/cm³": 6.03, "cells": 7, "the Ga 2p shift of a metal with a share of the trapped electrons at charge 0, with the hole, in eV": {"values": 15, "how_many_of_those_are_of_a_form_that": {"is shallow in r²SCAN, and may ionise in a larger cell": 1, "leaves a lasting rearrangement of the film": 1}, "mean": {"r²SCAN": -0.33, "LAK": -0.35, "HSE06": -0.36}, "standard_deviation": {"r²SCAN": 0.27, "LAK": 0.28, "HSE06": 0.29}, "least": {"r²SCAN": -0.92, "LAK": -0.96, "HSE06": -1.0}, "most": {"r²SCAN": 0.14, "LAK": 0.13, "HSE06": 0.14}}, "the Ga 2p shift of the most changed metal within 4 Å at charge +2, with the hole, in eV": {"values": 4, "how_many_of_those_are_of_a_form_that": {"lies over another that a wider search found at its site": 3, "leaves a lasting rearrangement of the film": 1}, "mean": {"r²SCAN": 0.46, "HSE06": 0.5}, "standard_deviation": {"r²SCAN": 0.18, "LAK": 0.19, "HSE06": 0.21}, "least": {"r²SCAN": 0.27, "LAK": 0.26, "HSE06": 0.27}, "most": {"r²SCAN": 0.68, "LAK": 0.69, "HSE06": 0.74}}, "the In 3d shift of a metal with a share of the trapped electrons at charge 0, with the hole, in eV": {"values": 20, "how_many_of_those_are_of_a_form_that": {"is shallow in r²SCAN, and may ionise in a larger cell": 5}, "mean": {"LAK": -0.35, "HSE06": -0.41}, "standard_deviation": {"r²SCAN": 0.27, "LAK": 0.28, "HSE06": 0.3}, "least": {"r²SCAN": -0.9, "LAK": -0.95, "HSE06": -1.06}, "most": {"r²SCAN": 0.02, "LAK": -0.01, "HSE06": 0.0}, "mean_by_the_atom's_neighbours,_or_for_a_hydroxyl's_H_by_its_O's": {"3 O (3 values)": {"r²SCAN": -0.41, "LAK": -0.42}, "4 O (12 values)": {"LAK": -0.33, "HSE06": -0.38}, "5 O (5 values)": {"r²SCAN": -0.36, "LAK": -0.37, "HSE06": -0.45}}}, "the In 3d shift of the most changed metal within 4 Å at charge +2, with the hole, in eV": {"values": 15, "how_many_of_those_are_of_a_form_that": {"leaves a lasting rearrangement of the film": 6, "lies over another that a wider search found at its site": 3}, "mean": {"r²SCAN": 0.55, "LAK": 0.56, "HSE06": 0.6}, "standard_deviation": {"r²SCAN": 0.25, "LAK": 0.26, "HSE06": 0.29}, "least": {"r²SCAN": 0.14, "LAK": 0.13, "HSE06": 0.2}, "most": {"r²SCAN": 1.03, "LAK": 1.03, "HSE06": 1.14}, "mean_by_the_atom's_neighbours,_or_for_a_hydroxyl's_H_by_its_O's": {"4 O (6 values)": {"r²SCAN": 0.68, "LAK": 0.68, "HSE06": 0.77}, "5 O (6 values)": {"r²SCAN": 0.45, "LAK": 0.44}, "6 O (3 values)": {"LAK": 0.54, "HSE06": 0.5}}}, "the O 1s shift of the most changed O within 4 Å at charge +2, with the hole, in eV": {"values": 31, "how_many_of_those_are_of_a_form_that": {"leaves a lasting rearrangement of the film": 12, "lies over another that a wider search found at its site": 7}, "mean": {"r²SCAN": 0.36, "LAK": 0.38, "HSE06": 0.39}, "standard_deviation": {"r²SCAN": 0.46, "LAK": 0.47}, "least": {"r²SCAN": -0.72, "LAK": -0.71, "HSE06": -0.76}, "most": {"r²SCAN": 1.08, "LAK": 1.1, "HSE06": 1.15}, "mean_by_the_atom's_neighbours,_or_for_a_hydroxyl's_H_by_its_O's": {"In2Ga (3 values)": {"r²SCAN": 0.41, "LAK": 0.46, "HSE06": 0.46}, "In2GaZn (5 values)": {"r²SCAN": 0.54, "LAK": 0.56, "HSE06": 0.57}, "In2Zn2 (3 values)": {"r²SCAN": -0.06, "LAK": -0.07, "HSE06": -0.06}, "In3Zn (3 values)": {"r²SCAN": 0.52, "LAK": 0.53, "HSE06": 0.58}, "InGaZn (4 values)": {"r²SCAN": 0.8, "LAK": 0.83, "HSE06": 0.86}}}, "the O 1s shift of the most changed O within 4 Å at charge 0, with the hole, in eV": {"values": 27, "how_many_of_those_are_of_a_form_that": {"is shallow in r²SCAN, and may ionise in a larger cell": 5, "leaves a lasting rearrangement of the film": 1}, "mean": {"r²SCAN": 0.0, "LAK": -0.01, "HSE06": -0.01}, "standard_deviation": {"r²SCAN": 0.26, "LAK": 0.26, "HSE06": 0.27}, "least": {"LAK": -0.52, "HSE06": -0.53}, "most": {"HSE06": 0.5}, "mean_by_the_atom's_neighbours,_or_for_a_hydroxyl's_H_by_its_O's": {"Ga2Zn (4 values)": {"r²SCAN": 0.13, "LAK": 0.14, "HSE06": 0.12}, "In2GaZn (5 values)": {"r²SCAN": 0.05, "LAK": 0.05, "HSE06": 0.04}, "In2Zn2 (4 values)": {"r²SCAN": 0.06, "LAK": 0.04, "HSE06": 0.06}, "InGa2 (3 values)": {"r²SCAN": 0.05, "LAK": 0.05, "HSE06": 0.05}}}, "the Zn 2p shift of a metal with a share of the trapped electrons at charge 0, with the hole, in eV": {"values": 11, "how_many_of_those_are_of_a_form_that": {"is shallow in r²SCAN, and may ionise in a larger cell": 1, "leaves a lasting rearrangement of the film": 1}, "mean": {"r²SCAN": 0.06, "LAK": 0.01, "HSE06": 0.01}, "standard_deviation": {"r²SCAN": 0.22, "LAK": 0.24, "HSE06": 0.24}, "least": {"r²SCAN": -0.26, "LAK": -0.36}}, "the Zn 2p shift of the most changed metal within 4 Å at charge +2, with the hole, in eV": {"values": 12, "how_many_of_those_are_of_a_form_that": {"leaves a lasting rearrangement of the film": 5, "lies over another that a wider search found at its site": 1}, "mean": {"LAK": 0.29}, "standard_deviation": {"r²SCAN": 0.54, "LAK": 0.56, "HSE06": 0.57}, "least": {"r²SCAN": -0.94, "LAK": -1.02, "HSE06": -0.96}, "most": {"r²SCAN": 1.17, "LAK": 1.19, "HSE06": 1.25}, "mean_by_the_atom's_neighbours,_or_for_a_hydroxyl's_H_by_its_O's": {"3 O (3 values)": {"r²SCAN": 0.93, "LAK": 0.92, "HSE06": 1.0}, "4 O (9 values)": {"r²SCAN": 0.1, "LAK": 0.08, "HSE06": 0.12}}}, "the change from the perfect film in the mean initial-state shift of the O within 4 Å of the defect at charge +2, in eV": {"values": 31, "how_many_of_those_are_of_a_form_that": {"leaves a lasting rearrangement of the film": 12, "lies over another that a wider search found at its site": 7}, "mean": {"r²SCAN": 0.18}, "standard_deviation": {"r²SCAN": 0.15}, "least": {"r²SCAN": -0.28}}, "the change from the perfect film in the mean initial-state shift of the O within 4 Å of the defect at charge 0, in eV": {"values": 27, "how_many_of_those_are_of_a_form_that": {"is shallow in r²SCAN, and may ionise in a larger cell": 5, "leaves a lasting rearrangement of the film": 1}, "mean": {"r²SCAN": 0.0}, "standard_deviation": {"r²SCAN": 0.09}, "least": {"r²SCAN": -0.16}, "most": {"r²SCAN": 0.17}}, "the change from the perfect film in the number of the cell's O with an initial-state shift of over +0.8 eV at charge +2": {"values": 31, "how_many_of_those_are_of_a_form_that": {"leaves a lasting rearrangement of the film": 12, "lies over another that a wider search found at its site": 7}, "mean": {"r²SCAN": 0.65}, "standard_deviation": {"r²SCAN": 1.11}, "least": {"r²SCAN": -2.0}, "most": {"r²SCAN": 3.0}}, "the change from the perfect film in the number of the cell's O with an initial-state shift of over +0.8 eV at charge 0": {"values": 27, "how_many_of_those_are_of_a_form_that": {"is shallow in r²SCAN, and may ionise in a larger cell": 5, "leaves a lasting rearrangement of the film": 1}, "mean": {"r²SCAN": -0.3}, "standard_deviation": {"r²SCAN": 0.95}, "least": {"r²SCAN": -2.0}, "most": {"r²SCAN": 2.0}}}